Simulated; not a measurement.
{"formula": "AgGaGeS4", "space_group": "P1", "property": "orbital make-up of the electronic states", "method": {"name": "r²SCAN, with Löwdin's projections of the states", "program": "our DFT code", "known_error": "In our tests on 61 crystals, our DFT code and VASP agreed within 0.05 eV on a centre and 1 point on a share nine times in ten, but another choice of orbitals often changes a share by 10 to 60% of itself, and typically moves a centre by 0.1 eV, or by 0.3 for an early metal's d and 0.7 for a metal's p."}, "notes": ["Our DFT code projects the states on free atoms' orbitals, made orthogonal by Löwdin's method, and our own script averages over energy, so counts and shares are approximate.", "A shell's centre is the mean energy of the middle 80% of its filled states, over all its element's atoms, and its marks are the means around their 10% and 90% points. Its count includes its share of the bonds, so a formally empty shell has one too.", "Energies are from the valence-band top, and states are counted down to −12 eV, or −17 for Ga 4s, Ga 4p, Ge 4s, Ge 4p and S 3p. A shell may have gaps between its marks, so its centre is a mean and needn't be a level. Weight in a distant band can pull a mark far out, and the centre too.", "The shares of the highest filled and the lowest empty state are means over any states that are degenerate with them. Those within 0.3 eV can differ, since a flatter band nearby can outweigh that state.", "The rest of the states lies in shells that aren't named, such as most elements' outer s, or in no orbital, as between the atoms. Most metals' empty p shells aren't projected on, so their neighbours' counts and shares take in part of that weight.", "The remaining notes are on the crystal's structure and ground state.", "r²SCAN puts Cu's and Ag's filled d levels too high, so such a compound's gap is typically 0.6 to 1.1 eV too narrow, and can close."], "caution": "The crystal's structure or ground state is in some doubt; see the notes after the results.", "structure": {"cell": {"a": 6.899, "b": 6.911, "c": 11.953, "alpha": 75.66, "beta": 82.72, "gamma": 61.04}, "sites": [["Ag", "1a", 0, 0, 0], ["Ag", "1a", 0.1475, 0.41, 0.5028], ["Ag", "1a", 0.4843, 0.6669, 0.6721], ["Ga", "1a", 0.0624, 0.5314, 0.815], ["Ga", "1a", 0.3152, 0.2921, 0.0853], ["Ga", "1a", 0.8299, 0.0218, 0.5853], ["Ge", "1a", 0.0685, 0.0313, 0.3056], ["Ge", "1a", 0.5555, 1.0084, 0.8563], ["Ge", "1a", 0.5685, 0.9964, 0.3509], ["S", "1a", 0.0012, 0.2461, 0.1299], ["S", "1a", 0.1302, 0.6721, 0.6268], ["S", "1a", 0.1995, 0.1545, 0.8178], ["S", "1a", 0.2187, 0.6043, 0.9428], ["S", "1a", 0.4198, 0.3404, 0.2461], ["S", "1a", 0.4258, 0.7774, 0.3336], ["S", "1a", 0.5178, 0.0176, 0.537], ["S", "1a", 0.6221, 0.9882, 0.0358], ["S", "1a", 0.6923, 0.6507, 0.8415], ["S", "1a", 0.72, 0.1944, 0.7369], ["S", "1a", 0.9111, 0.251, 0.4355], ["S", "1a", 0.9321, 0.788, 0.3175]], "relaxed_in": "r²SCAN", "starting_structure": "a calculated one from the Materials Project"}, "values": {"filled_shells": {"Ag 4d": {"electrons_per_atom": 9.9, "centre_eV": -2.76, "lower_mark_eV": -4.0, "upper_mark_eV": -1.3}, "Ga 4s": {"electrons_per_atom": 1.0, "centre_eV": -7.9, "lower_mark_eV": -13.8, "upper_mark_eV": -4.4}, "Ga 4p": {"electrons_per_atom": 1.7, "centre_eV": null, "lower_mark_eV": null, "upper_mark_eV": -1.9}, "Ge 4s": {"electrons_per_atom": 1.2, "centre_eV": -10.33, "lower_mark_eV": -14.9, "upper_mark_eV": -6.6}, "Ge 4p": {"electrons_per_atom": 2.2, "centre_eV": null, "lower_mark_eV": null, "upper_mark_eV": -2.7}, "S 3p": {"electrons_per_atom": 4.6, "centre_eV": -2.88, "lower_mark_eV": -6.0, "upper_mark_eV": -0.8}}, "shares_within_0.3_eV_of_the_valence_band_top_percent": {"S 3p": 67, "Ag 4d": 26, "Ga 4p": 1, "Ge 4p": 1, "the rest": 4}, "shares_within_0.3_eV_of_the_conduction_band_bottom_percent": {"S 3p": 41, "Ge 4s": 29, "Ge 4p": 6, "Ga 4p": 3, "Ga 4s": 1, "Ag 4d": 1, "the rest": 18}, "shares_of_the_highest_filled_state_percent": {"S 3p": 69, "Ag 4d": 26, "Ge 4p": 1, "the rest": 3}, "shares_of_the_lowest_empty_state_percent": {"S 3p": 31, "Ge 4s": 27, "Ge 4p": 4, "Ga 4s": 3, "Ga 4p": 1, "Ag 4d": 1, "the rest": 33}}, "ground_state": {"method": "r²SCAN", "program": "our DFT code", "energy_above_hull_meV_per_atom": 14, "magnetic_order": "none"}, "notes_on_the_results": {"notes": ["Part of Ga 4p lies far down, among the s bands, which pull its lower mark down to −13.5 eV, and can pull its centre too, which comes out at −6.47 eV, so neither is given as a value.", "Part of Ge 4p lies far down, among the s bands, which pull its lower mark down to −13.3 eV, and can pull its centre too, which comes out at −6.63 eV, so neither is given as a value.", "The remaining notes are on the crystal's structure and ground state.", "Another structure of this formula, one from Alexandria in space group I-4, lies 14 meV per atom below the crystal."]}, "run_times": {"this_property": ["Our DFT code, r²SCAN single point with density of states (21 atoms, 60 k-points, 450-point k-mesh for the density of states): 2.8 min on 16 vCPUs (AMD EPYC)."]}}